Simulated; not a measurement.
{"formula": "SrLa4Si3O13", "space_group": "P6_3", "property": "electric field gradients and quadrupole couplings", "method": {"name": "r²SCAN", "program": "dft", "known_error": "In our tests on 74 crystals, 83 quadrupole couplings of various elements lay typically 10% from the measured ones, and within 25% four times in five, though small ones can be far off."}, "notes": ["The gradients are for atoms at rest. Vzz is the tensor's principal value of largest size. A coupling is the size of eQVzz/h, for the isotope's tabulated quadrupole moment Q (Stone, IAEA, INDC(NDS)-0833, 2021). A site's number counts its element's sites in the structure's order.", "The remaining notes are on the crystal's structure and ground state.", "The gap in r²SCAN is typically 20 to 30% too narrow, by our tests."], "caution": "Some of these results are doubtful; see the notes after them.", "values": {"sites": {"Sr": {"Vzz_1e21_V_per_m2": -6.76, "asymmetry": 0.0, "isotope": "87Sr", "quadrupole_coupling_size_MHz": 49.8, "highest_NQR_line_MHz": 8.31}, "La1": {"Vzz_1e21_V_per_m2": -15.3, "asymmetry": 0.0, "Vzz_axis": "along c", "isotope": "139La", "quadrupole_coupling_size_MHz": 76.4, "highest_NQR_line_MHz": 16.4}, "La2": {"Vzz_1e21_V_per_m2": 8.83, "asymmetry": 0.18, "Vzz_axis": "at 81° to its shortest bond (to O)", "isotope": "139La", "quadrupole_coupling_size_MHz": 44.0, "highest_NQR_line_MHz": 9.4}, "Si": {"Vzz_1e21_V_per_m2": 0.91, "asymmetry": 0.97}, "O1": {"Vzz_1e21_V_per_m2": 0.96, "asymmetry": 0.0, "isotope": "17O", "quadrupole_coupling_size_MHz": 0.591, "highest_NQR_line_MHz": 0.177}, "O2": {"Vzz_1e21_V_per_m2": 3.35, "asymmetry": 0.64, "isotope": "17O", "quadrupole_coupling_size_MHz": 2.08, "highest_NQR_line_MHz": 0.583}, "O3": {"Vzz_1e21_V_per_m2": 3.03, "asymmetry": 0.57, "isotope": "17O", "quadrupole_coupling_size_MHz": 1.88, "highest_NQR_line_MHz": 0.533}, "O4": {"Vzz_1e21_V_per_m2": 3.43, "asymmetry": 0.13, "isotope": "17O", "quadrupole_coupling_size_MHz": 2.13, "highest_NQR_line_MHz": 0.635}, "O5": {"Vzz_1e21_V_per_m2": 3.86, "asymmetry": 0.56, "isotope": "17O", "quadrupole_coupling_size_MHz": 2.39, "highest_NQR_line_MHz": 0.679}}}, "structure": {"cell": {"a": 9.707, "c": 7.247}, "sites": [["Sr", "2b", "1/3", "2/3", -0.0014], ["La", "2b", "1/3", "2/3", 0.4984], ["La", "6c", 0.0127, 0.2449, 0.7509], ["Si", "6c", 0.03, 0.4003, 0.2489], ["O", "2a", 0, 0, 0.2582], ["O", "6c", 0.0886, 0.3383, 0.0719], ["O", "6c", 0.0898, 0.3449, 0.4314], ["O", "6c", 0.1228, 0.5939, 0.2538], ["O", "6c", 0.1618, 0.6784, 0.7435]], "relaxed_in": "r²SCAN", "starting_structure": "a calculated one from the Materials Project"}, "ground_state": {"method": "r²SCAN", "program": "dft", "energy_above_hull_meV_per_atom": 0, "magnetic_order": "none"}, "notes_on_the_results": {"notes": ["Where the asymmetry is near 1, Vzz's sign and axis say little."]}, "run_times": {"this_property": ["r²SCAN single point with electric field gradients (42 atoms, 80 k-points): 16 s on 16 vCPUs (AMD EPYC)."]}}